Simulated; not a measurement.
{"step": "SiBr2I2* → SiBr2I* + I*", "face": "tetragonal MoSi₂(112)", "about": "Part of a network of reactions for the thermal atomic layer deposition of MoSi2 on itself. The slab was cut from the crystal at rev-vdW-DF2's lattice (a = 3.215, c = 7.867 Å), and is 8.3 Å thick, with its lowest 57% of atoms held and Si outermost. In rev-vdW-DF2 it had the lowest surface energy of 19 endings of 9 low-index faces that aren't polar, each in its smallest cell, at chemical potentials midway between those of the film's equilibria with its two neighbouring solids. In rev-vdW-DF2's tests of this slab with Cl, CO and an adatom, a finer k-mesh than the energies' moved an energy of adsorption by up to 0.02 eV (1.8%), a wider cell (where the site was the same) by 0.03 eV (2.3%), and more held layers by 0.09 eV (7.4%), where the percentages are of those energies' mean size. Its outer atoms shift off their symmetric places, in patterns that lie within 0.02 eV a cell of one another. The film is taken to be this form of the crystal, though it may grow in another, or be amorphous.", "method": "Plane-wave PAW DFT in our DFT code. rev-vdW-DF2 made the structures and vibrations, from starts that learned potentials proposed, and r²SCAN+rVV10, optB88-vdW and RPBE are single points on those structures. optB88-vdW is close kin to rev-vdW-DF2, so their agreement shows little, and RPBE has no dispersion, so it binds large fragments too weakly. A star marks what is adsorbed. Each fragment is alone in its cell on a clean face, where a film that grows is crowded and rough. Energies are electronic, with no zero-point energy unless they say so. The slab is Mo24Si60, with its lowest 48 atoms held, in a cell of 1.24 nm² by 27.5 Å, with a dipole correction. Its k-mesh is 2×2 shifted for structures and 3×3 for energies, which are extrapolated from a Gaussian smearing of 0.2 eV. Each energy had a search for lower electronic states. rev-vdW-DF2's also tested for a magnet, and the other methods have spin only where it found one. Wavenumbers are with the slab held still, so by the reduced mass the stretch of a bond to one of its atoms is too low, by up to about half where that atom is much the lighter. Reactants and products are each at their lowest found, and apart, from runs that aren't among those timed here. For a metal complex that any cycle doses, a whole silane, H2, O2, O3 and N2O, that is only among the forms in which it lands from the gas. Free molecules and solids were relaxed in rev-vdW-DF2 too, in cells and meshes of their own, and each method has one cutoff for them and the slab. Atoms count as bonded within 1.22 times the sum of their covalent radii plus 0.1 Å, and hollows of different stacking aren't told apart.", "search": "The learned potential PET-MAD began 18 scans and 40 guesses with the bonds half made, and refined the lowest, which it also tried at 24 other places. Another learned potential climbed from 32 copies of the lowest tops. DFT tried 2 of the lowest paths, and a lower one may exist. Moves between sites and conformers are taken to be faster than the step. One calculator jumped between all these structures, which is the likely cause of any warning on its trajectory's energy.", "known_errors": ["Against 15 barriers of small molecules on Ru, Rh, Ir and NiAl, derived from measurements (three are those of functionals that match molecular beams, one of them RPBE), the mean absolute error was 0.41 eV (46% of the mean size) in rev-vdW-DF2, 0.50 (55%) in r²SCAN+rVV10, 0.35 (39%) in optB88-vdW and 0.16 (18%) in RPBE. On average rev-vdW-DF2 put the 7 from the gas 0.56 eV (77%) too low, the 5 splittings on the surface 0.29 eV (31%) too low and the 3 recombinations 0.28 eV (22%) too high. In rev-vdW-DF2, 29 differences between them of over 0.2 eV (0.87 on average) were 58% off, and 86% had the right sign. So rev-vdW-DF2 missed our pass mark (0.2 eV and 25%, with differences under 50% off and 85% right in sign). RPBE met it. Trends between faces are barely tested. No measured case had a halogen, a precursor or a large ligand, or was on Mo or a silicide.", "A random 162 steps were searched again on PET-MAD alone, about three times as hard and from another seed. In rev-vdW-DF2 its top was over 0.1 eV lower (about 14% of a typical barrier) in 24, and that much higher in 11. Only 10 of the lower ones were converged saddles that lead to the products, and those were at most 0.5 eV lower.", "As a test of the program alone, VASP made r²SCAN+rVV10 single points on the same structures for 1099 steps of smaller fragments without spin. Its barriers differed from our DFT code's by a mean 0.004 eV (0.6% of their mean size), and by at most 0.03."], "outcome": "The top is a saddle that was converged on DFT's forces, with a negative curvature along its mode. DFT relaxations from its two sides gave the structures before and after it. Those could stop at 0.05 eV/Å, so either may be a shelf and no true minimum.", "top_above_the_reactants_eV": {"r²SCAN+rVV10": 0.59, "optB88-vdW": 0.5, "RPBE": 0.24}, "top_above_the_free_molecule_eV": {"r²SCAN+rVV10": -1.15, "optB88-vdW": -1.45, "RPBE": -0.36, "signs": "agree"}, "reaction_energy_eV": {"r²SCAN+rVV10": -0.76, "optB88-vdW": -0.54, "RPBE": -0.75, "signs": "agree"}, "rates": {"about": "By transition-state theory, at kT/h over the highest in free energy of the top and the two sides, with no tunnelling, diffusion or count of equivalent paths. Where two fragments meet, a constant is per site, and is to be multiplied by both coverages. The adsorbate's atoms vibrate harmonically on a rigid slab, with imaginary modes and those under 50 cm⁻¹ raised to that, which understates the entropy of what is loosely bound.", "°C": [200, 300, 400], "forward": {"rev-vdW-DF2_zero_point_change_to_the_top_eV": 0.0, "rev-vdW-DF2_prefactor_over_the_top_at_300_°C_per_s": "2.2e+12", "log10_rate_constant_per_s": {"rev-vdW-DF2": [6.5, 7.5, 8.2], "r²SCAN+rVV10": [6.1, 7.2, 8.0], "optB88-vdW": [7.0, 8.0, 8.6], "RPBE": [9.8, 10.3, 10.6], "range": [3.7, 3.1, 2.6], "range_without_RPBE": [0.9, 0.8, 0.6]}}, "backward": {"rev-vdW-DF2_zero_point_change_to_the_top_eV": -0.03, "rev-vdW-DF2_prefactor_over_the_top_at_300_°C_per_s": "8.2e+12", "log10_rate_constant_per_s": {"rev-vdW-DF2": [2.0, 3.9, 5.3], "r²SCAN+rVV10": [-1.1, 1.4, 3.1], "optB88-vdW": [2.2, 4.1, 5.4], "RPBE": [2.7, 4.5, 5.8], "range": [3.8, 3.1, 2.7], "range_without_RPBE": [3.3, 2.7, 2.3]}}}, "in_rev-vdW-DF2": {"apart": {"SiBr2I2*": "Br to 1 Si; I to 1 Si (×2)", "SiBr2I*": "Si to 1 Si", "I*": "I to 1 Si"}, "along_the_path": {"before": {"parting_Si2–I5_Å": 3.08, "bonded": "Br to 1 Si; I to 1 Si (×2)"}, "top": {"eV_against_the_top_on_the_structures_mesh": 0.0, "parting_Si2–I5_Å": 4.83, "bonded": "Br to 1 Si; I to 1 Si (×2)"}, "after": {"eV_against_the_top_on_the_structures_mesh": -0.22, "parting_Si2–I5_Å": 5.92, "bonded": "Br to 1 Si; I to 1 Si (×2)"}}, "at_the_top": {"bonds_to_the_slab_Å": {"Br1–Si(s)": [2.53], "I4–Si(s)": [2.7], "I5–Si(s)": [2.52]}, "own_bonds_Å": {"Br1–Si2": 2.53, "Si2–Br3": 2.28, "Si2–I4": 2.81}, "bader_charge_e": -0.89, "bader_charges_e": {"Br1": -0.53, "Si2": 1.04, "Br3": -0.62, "I4": -0.34, "I5": -0.46}, "work_function_eV": {"clean": 4.58, "with_it": 4.9}, "largest_move_of_a_slab_atom_Å": 0.13, "wavenumbers_cm-1": "21i 15 22 26 28 36 49 54 76 84 112 130 197 223 367", "structure_Å": "Br1 0.00 0.00 2.54; Si2 -1.54 1.11 4.22; Br3 0.01 2.52 5.12; I4 -2.90 3.06 2.73; I5 -3.09 -3.18 2.64; Si(s) 0.01 -0.03 0.01; Si(s) -3.05 3.08 0.03; Si(s) -3.06 -3.30 0.12"}}, "notes": ["SiBr2I2* is taken as it lands from the gas, with no full bond from its Si to the slab. A form with one may be much lower, and may be the one in which it lands on another face."], "run_times": ["a search for a fragment's poses with the learned potential PET-MAD (89 atoms): 638 s on 16 vCPUs (AMD EPYC).", "a search for a step's saddles with the learned potential PET-MAD (89 atoms): 1,312 s on 16 vCPUs (AMD EPYC).", "rev-vdW-DF2 search for a saddle and its ends in our DFT code, with the learned potential PET-MAD choosing the steps, 4 runs (89 atoms): 246 to 1,030 s each on 16 vCPUs (AMD EPYC, Intel Xeon).", "rev-vdW-DF2 relaxation of a slab in our DFT code (84 atoms): 23 s on 16 vCPUs (AMD EPYC).", "rev-vdW-DF2 single point on a slab in our DFT code, with a search for lower electronic states, 3 runs (84 to 89 atoms): 18 to 238 s each on 16 vCPUs (AMD EPYC).", "r²SCAN+rVV10 single point on a slab in our DFT code, with a search for lower electronic states, 2 runs (84 to 89 atoms): 123 to 475 s each on 16 vCPUs (AMD EPYC, Intel Xeon).", "optB88-vdW single point on a slab in our DFT code, with a search for lower electronic states, 2 runs (84 to 89 atoms): 34 to 54 s each on 16 vCPUs (AMD EPYC).", "RPBE single point on a slab in our DFT code, with a search for lower electronic states, 2 runs (84 to 89 atoms): 23 to 69 s each on 16 vCPUs (AMD EPYC, Intel Xeon).", "searches for saddles and their ends with a learned potential, and not DFT (89 atoms): 6 s on one shared H100.", "rev-vdW-DF2 force constants of an adsorbate by finite differences in our DFT code (89 atoms): 339 s on 16 vCPUs (AMD EPYC)."]}